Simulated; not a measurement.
{"series": "Ir(Cp)* + O* → Ir* + cyclo[CH(O)CHCHCHCH]* (Cp is cyclopentadienyl, C5H5), on the clean faces of conductors", "what_changes": "the face", "about": "These values are gathered from the members' own records, and the series may have further members that aren't given here. A pair of members is compared in the methods that have both. The methods disagree on it if two put it in opposite orders, each by more than any stated margin, and it's otherwise too close to tell if one is within that margin. Signs are counted likewise. A percentage is null where the mean size is within the margin. Agreement between methods doesn't show that they're right.", "quantities": [{"quantity": "the reaction's energy, in eV", "methods_and_checks": ["Plane-wave PAW DFT. rev-vdW-DF2 made the structures and vibrations, from starts that learned potentials proposed, and r²SCAN+rVV10, optB88-vdW and RPBE are single points on those structures. optB88-vdW is close kin to rev-vdW-DF2, so their agreement shows little, and RPBE has no dispersion, so it binds large fragments too weakly. A star marks what is adsorbed. Each fragment is alone in its cell on a clean face, where a film that grows is crowded and rough. Energies are electronic, with no zero-point energy unless they say so. Against 9 binding energies of H, O and small molecules on Ru, Rh and Ir, derived from measurements, the mean absolute error was 0.33 eV (29% of the mean size) in rev-vdW-DF2, 0.49 (43%) in r²SCAN+rVV10, 0.33 (29%) in optB88-vdW and 0.29 (25%) in RPBE. In rev-vdW-DF2, all of them were too strong. RPBE's error is mostly that of NH₃ and two alkanes, which it binds too weakly or not at all. In rev-vdW-DF2, 7 differences between them of over 0.2 eV (0.61 on average) were 25% off, and 100% had the right sign. So rev-vdW-DF2 missed our pass mark (0.2 eV and 25%, with differences under 50% off and 85% right in sign). Trends between faces are barely tested. No measured case had a halogen, a precursor or a large ligand, or was on Mo or a compound. In all 26 whole reactions that were checked against tabulated enthalpies (of metal halides, carbonyls and RuO₄), all four methods put the way from the gaseous precursor to the film too far uphill, by a mean 1.6 to 1.9 eV a molecule (47% to 57% of the mean size). Their spread doesn't show this error, and how it's shared among the steps is unknown."], "members": [{"member": "Ir(100)", "rev-vdW-DF2": 0.61, "r²SCAN+rVV10": 0.61, "optB88-vdW": 0.64, "RPBE": 1.25}, {"member": "Ir(111)", "rev-vdW-DF2": 1.01, "r²SCAN+rVV10": 1.09, "optB88-vdW": 1.05, "RPBE": 1.66}, {"member": "Ir(211)", "rev-vdW-DF2": 0.86, "r²SCAN+rVV10": 0.87, "optB88-vdW": 0.86, "RPBE": 0.97}], "agreement": {"margin": 0.05, "all methods but RPBE": {"on_each_member's_sign": {"agree": 3, "disagree": 0}, "on_each_pair's_order": {"agree": 3, "disagree": 0}}, "all methods": {"on_each_member's_sign": {"agree": 3, "disagree": 0}, "on_each_pair's_order": {"agree": 2, "disagree": 1}}, "r²SCAN+rVV10 against rev-vdW-DF2": {"on_each_member's_sign": {"agree": 3, "disagree": 0}, "on_each_pair's_order": {"agree": 3, "disagree": 0}, "mean_difference": 0.03, "mean_absolute_difference_as_percent_of_the_mean_size": 3.6, "mean_absolute_difference_in_changes_between_members_as_percent_of_their_mean_size": 20.0}, "optB88-vdW against rev-vdW-DF2": {"on_each_member's_sign": {"agree": 3, "disagree": 0}, "on_each_pair's_order": {"agree": 3, "disagree": 0}, "mean_difference": 0.0233, "mean_absolute_difference_as_percent_of_the_mean_size": 2.8, "mean_absolute_difference_in_changes_between_members_as_percent_of_their_mean_size": 10.0}, "RPBE against rev-vdW-DF2": {"on_each_member's_sign": {"agree": 3, "disagree": 0}, "on_each_pair's_order": {"agree": 2, "disagree": 1}, "mean_difference": 0.467, "mean_absolute_difference_as_percent_of_the_mean_size": 56.5, "mean_absolute_difference_in_changes_between_members_as_percent_of_their_mean_size": 135.0}}}, {"quantity": "the barrier, as the rise from the reactants to the highest of them, the top and the products, in eV", "methods_and_checks": ["Plane-wave PAW DFT. rev-vdW-DF2 made the structures and vibrations, from starts that learned potentials proposed, and r²SCAN+rVV10, optB88-vdW and RPBE are single points on those structures. optB88-vdW is close kin to rev-vdW-DF2, so their agreement shows little, and RPBE has no dispersion, so it binds large fragments too weakly. A star marks what is adsorbed. Each fragment is alone in its cell on a clean face, where a film that grows is crowded and rough. Energies are electronic, with no zero-point energy unless they say so. Against 15 barriers of small molecules on Ru, Rh, Ir and NiAl, derived from measurements (three are those of functionals that match molecular beams, one of them RPBE), the mean absolute error was 0.41 eV (46% of the mean size) in rev-vdW-DF2, 0.50 (55%) in r²SCAN+rVV10, 0.35 (39%) in optB88-vdW and 0.16 (18%) in RPBE. On average rev-vdW-DF2 put the 7 from the gas 0.56 eV (77%) too low, the 5 splittings on the surface 0.29 eV (31%) too low and the 3 recombinations 0.28 eV (22%) too high. In rev-vdW-DF2, 29 differences between them of over 0.2 eV (0.87 on average) were 58% off, and 86% had the right sign. So rev-vdW-DF2 missed our pass mark (0.2 eV and 25%, with differences under 50% off and 85% right in sign). RPBE met it. Trends between faces are barely tested. No measured case had a halogen, a precursor or a large ligand, or was on Mo or a silicide. In all 26 whole reactions that were checked against tabulated enthalpies (of metal halides, carbonyls and RuO₄), all four methods put the way from the gaseous precursor to the film too far uphill, by a mean 1.6 to 1.9 eV a molecule (47% to 57% of the mean size). Their spread doesn't show this error, and how it's shared among the steps is unknown."], "members": [{"member": "Ir(100)", "note": "The saddle's mode hardly changes the reacting Ir–C or C–O distance, so it's mainly another motion, such as a turn, a slide or an approach to the slab. ", "rev-vdW-DF2": 1.89, "r²SCAN+rVV10": 1.98, "optB88-vdW": 1.83, "RPBE": 2.29}, {"member": "Ir(111)", "r²SCAN+rVV10": 2.56, "optB88-vdW": 2.5, "RPBE": 3.23}, {"member": "Ir(211)", "rev-vdW-DF2": 2.26, "r²SCAN+rVV10": 2.45, "optB88-vdW": 2.18, "RPBE": 2.47}]}]}